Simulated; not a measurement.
{"formula": "KNaHgSe2", "space_group": "P2/c", "property": "refractive index and optical absorption", "method": {"name": "r²SCAN+rVV10 by independent particles, moved to HSE06's gap, without excitons, local fields, phonons or spin–orbit coupling", "program": "dft", "known_error": "In our tests on 54 crystals with direct gaps over 1.2 eV, it missed the refractive index measured below the gap by 3% on average, while Abbe numbers were about a quarter too high, and absorption near the edge was often only half the measured."}, "notes": ["If p, d or f levels of Hg form a band edge, spin–orbit coupling mixes them, which can brighten a weak or forbidden transition, though not one that parity forbids, and can shrink the spread between polarisations.", "The onsets share the error of HSE06's gap. In our tests on 150 semiconductors to which it gave 1 to 4 eV, HSE06 missed the measured gap by 0.3 eV on average, and was up to about 1 eV too narrow in ionic ones.", "The remaining notes are on the crystal's structure and ground state.", "The gap in r²SCAN+rVV10 is typically 20 to 30% too narrow, by our tests."], "values": {"refractive_index_at_long_wavelengths": 2.14, "electronic_permittivity": 4.57, "refractive_index_at_589_nm": 2.28, "refractive_index_at_589_nm_by_polarisation": {"at 6° from c": 2.06, "along b": 2.31, "nearly perpendicular to the bc plane": 2.45}, "birefringence_at_long_wavelengths": 0.321, "birefringence_at_589_nm": 0.388, "abbe_number": 10, "onset_of_direct_absorption_at_1_per_μm_eV": 2.95, "onset_above_band_gap_eV": 0.34, "onset_of_direct_absorption_at_10_per_μm_eV": 3.5, "direct_absorption_at_589_nm_per_μm": 0, "efficiency_of_an_ideal_solar_cell_0.5_μm_thick_by_direct_absorption_percent": 4.4}, "structure": {"cell": {"a": 7.539, "b": 5.762, "c": 7.329, "beta": 104.52}, "sites": [["K", "2e", 0, 0.2916, 0.25], ["Na", "2f", 0.5, 0.9968, 0.25], ["Hg", "2b", 0.5, 0.5, 0], ["Se", "4g", 0.2452, 0.2267, 0.9327]], "relaxed_in": "r²SCAN+rVV10", "starting_structure": "a calculated one from the Alexandria database"}, "ground_state": {"method": "r²SCAN+rVV10", "program": "dft", "energy_above_hull_meV_per_atom": 15, "magnetic_order": "none"}, "notes_on_the_results": {"notes": ["Every transition is moved up by 0.59 eV, which makes the least direct gap 2.80 eV, as in HSE06. The band gap in HSE06 is 2.61 eV, and without phonons nothing is absorbed between the two.", "The transition across r²SCAN+rVV10's least direct gap, at Γ, is forbidden or nearly so: its Kane energy 2|p|²/m is under 0.01 eV. The first transition at that point whose mean Kane energy is 1 eV or more lies 0.11 eV higher.", "Some polarisation reaches 1 per μm at 2.90 eV, and at 3.31 eV all of them do, a spread of 0.41 eV. The first polarisation lies at 33° from c and the last at 22° from a, 86° apart.", "Up to 10 eV, the mean ε₂, smoothed by 0.1 eV, has peaks of 8.8 at 5.0 eV and 4.5 at 7.0 eV.", "Sunlight (AM1.5G) offers 4.9 mA/cm² above the band gap of 2.61 eV, of which a film 500 nm thick on a mirror, with no reflection at its front, absorbs 2.1 by direct transitions. With only the radiative loss of a perfect absorber with that gap, a film's efficiency would be 4.4%."]}, "run_times": {"this_property": ["HSE06 single point with band energies (10 atoms, 36 k-points, bands at 8 k-points): 28 s on 16 vCPUs (Intel Xeon).", "r²SCAN+rVV10 single point with independent-particle optics (10 atoms, 54 k-points, 125 bands, k·p interpolation between the k-points): 82 s on 4 vCPUs (Intel Xeon).", "r²SCAN+rVV10 single point with independent-particle optics (10 atoms, 54 k-points, 1 k-point for the optics, 20 empty bands): 44 s on 4 vCPUs (Intel Xeon).", "Together these used 16 vCPU-minutes."]}}